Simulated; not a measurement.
{"formula": "NaGdSe2", "space_group": "R-3m", "property": "effective masses", "method": {"name": "r²SCAN+rVV10 without spin–orbit coupling or phonons, as the bare bands' conductivity masses, averaged over each edge's carriers at 300 K", "program": "The DFT code and BoltzTraP2 26.3.1", "known_error": "We have no test on magnets, whose masses depend strongly on the functional."}, "notes": ["A carrier's mass is the harmonic mean over directions.", "The distance to the next band is the least at one k-point, among the states within 0.1 eV of the edge.", "The masses are averaged over magnetic domains.", "Spin–orbit coupling on its heavy atoms can change the masses markedly.", "The moments are held in their order, which a real crystal may have lost at 300 K. Another order, even of nearly the same energy, can halve or double a heavy mass.", "The remaining notes are on the crystal's structure and ground state.", "The gap in r²SCAN+rVV10 is typically 20 to 30% too narrow, by our tests.", "r²SCAN+rVV10 can choose the wrong magnetic order, or give one to a crystal that really has none."], "values": {"electron_mass_mₑ": 0.62, "electron_masses_by_direction_mₑ": {"in the ab plane": 0.57, "along c": 0.74}, "electron_density_of_states_mass_mₑ": 1.0, "effective_density_of_conduction_states_at_300_K_per_cm3": 2.6e+19, "distance_to_the_next_conduction_band_of_its_spin_eV": 0.02, "hole_mass_mₑ": 1.0, "hole_masses_by_direction_mₑ": {"in the ab plane": 0.88, "along c": 1.5}, "hole_density_of_states_mass_mₑ": 1.9, "effective_density_of_valence_states_at_300_K_per_cm3": 6.4e+19, "distance_to_the_next_valence_band_of_its_spin_eV": 0.0}, "structure": {"cell": {"a": 4.155, "c": 20.582}, "sites": [["Na", "3a", 0, 0, 0], ["Gd", "3b", 0, 0, 0.5], ["Se", "6c", 0, 0, 0.2451]], "relaxed_in": "r²SCAN+rVV10", "starting_structure": "a calculated one from the Materials Project"}, "ground_state": {"method": "r²SCAN+rVV10", "program": "dft", "energy_above_hull_meV_per_atom": 0, "magnetic_order": "antiferromagnetic"}, "notes_on_the_results": {"notes": ["The magnetic cell is twice as large as the crystal's primitive cell. That folds the bands, so the next band can be the same one, brought from another wavevector."]}, "run_times": {"this_property": ["r²SCAN+rVV10 single point with band energies, 5 runs (8 atoms, 196 k-points, spin-polarised): from 13 s (bands at 78 k-points) to 23 s (bands at 320 k-points) on 16 vCPUs (AMD EPYC), summing to 98 s.", "BoltzTraP2, band interpolation and Boltzmann transport (8 atoms, 10 bands, 598 irreducible k-points): 9 s on 4 vCPUs (AMD EPYC).", "Together these used 27 vCPU-minutes."]}}